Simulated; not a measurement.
{"formula": "BaBi2O4", "space_group": "C2/m", "property": "point defect", "of": {"defect": "interstitial H"}, "method": {"name": "HSE06 supercell at one k-point, with the atoms held where r²SCAN+rVV10 left them after a search in PBEsol, and corrected for its size", "program": "VASP 6.6.1, with our DFT code for the band gap and the permittivities, and pydefect 0.10.1 for the correction", "known_error": "Hydrogen's levels were 0.09 eV from measured ones on average in eight semiconductors, though in wide gaps it came out deep where a shallow state is also seen."}, "notes": ["Charges from +1 to −1 were calculated, in a supercell of 56 atoms whose images lie 10.7 Å apart. There, at one mean-value k-point, away from Γ, VASP relaxed eleven defect structures with PBEsol, and then, with r²SCAN+rVV10, the best at each charge that the defect held. A relaxation stops, often at its first step in the second functional, once it is predicted to gain under 4 meV more in the first or 8 meV in the second, and that gain is counted. One that runs out of steps may have up to 50 meV left. The size correction (after Kumagai and Oba) uses a static permittivity of 9 to 38 by axis.", "Only its likeliest places were calculated, so a lower one may have been missed. Only the nearest neighbours are listed, so longer bonds may be left out.", "In such a compound of Bi, HSE06's gap may be too wide as well as too narrow, and the levels' depths err with it.", "The remaining notes are on the crystal's structure and ground state.", "Without spin–orbit coupling, a wide gap in r²SCAN+rVV10 of an oxide of Bi is typically within about 10% of the measured edge of absorption.", "With spin–orbit coupling a gap in r²SCAN+rVV10 is usually too narrow, so it needn't be nearer the real one than the gap without."], "caution": "The crystal's structure or ground state is in some doubt; see the notes after the results.", "structure": {"cell": {"a": 19.614, "b": 4.425, "c": 6.076, "beta": 91.65}, "sites": [["Ba", "4i", 0.232, 0, 0.2672], ["Bi", "4i", 0.0993, 0, 0.8142], ["Bi", "4i", 0.4296, 0, 0.736], ["O", "4i", 0.0843, 0, 0.165], ["O", "4i", 0.2022, 0, 0.8403], ["O", "4i", 0.3367, 0, 0.5785], ["O", "4i", 0.4033, 0, 0.0739]], "relaxed_in": "r²SCAN+rVV10", "starting_structure": "a calculated one, made by putting other elements into a structure from the Materials Project or the Crystallography Open Database and relaxing it with the learned potential PET-OMat"}, "values": {"host_band_gap_eV": 3.72, "stable_charges": [1, -1], "transition_levels": [{"charges": "+1/-1", "above_valence_band_eV": 3.3, "below_conduction_band_eV": 0.41}]}, "ground_state": {"method": "r²SCAN+rVV10", "program": "our DFT code", "energy_above_hull_meV_per_atom": 0, "magnetic_order": "none"}, "notes_on_the_results": {"notes": ["VASP then ran HSE06 on three of the defect's structures and on the perfect cell, with the atoms held. Those are the states that were stable in r²SCAN or might become so, and the hybrid hasn't tested any other charge. The valence-band top is the perfect cell's highest level, moved by r²SCAN's step from its k-point to the true top, and the gap of 3.7 eV is HSE06's by our DFT code. These values leave out spin–orbit coupling, which narrows the ground state's gap by 0.16 eV.", "As the Fermi level rises through the gap, the defect's charge goes from +1 to −1. (+1/−1) lies 3.30 eV above the valence-band top and 0.41 eV below the conduction-band bottom. It takes more than one electron at once (negative U), and there the charge 0 lies 0.39 eV higher by a hydrogen-like estimate.", "Counting from the valence-band top, the study from r²SCAN+rVV10's energies, in the same gap, has (+1/−1) at 3.16 eV.", "At a charge of +1, it has 1 O at 0.98 Å. At a charge of −1, it has 4 Bi at 2.45 to 2.77 Å and 2 O at 2.78 Å.", "The remaining notes are on the crystal's structure and ground state.", "The crystal's relaxation moved far from the starting structure."]}, "run_times": {"this_property": ["Our DFT code, r²SCAN single point (14 atoms, 36 k-points): 8 s on 4 vCPUs (AMD EPYC 9R45).", "Our DFT code, r²SCAN single point (14 atoms, 144 k-points): 12 s on 16 vCPUs (AMD EPYC).", "Our DFT code, r²SCAN single point with band energies, 4 runs (14 atoms): from 13 s (100 k-points, bands at 4 k-points) to 29 s (36 k-points, bands at 90 k-points) on 4 vCPUs (Intel Xeon), summing to 86 s.", "Our DFT code, HSE06 single point with band energies (14 atoms, 25 k-points, bands at 6 k-points): 93 s on 16 vCPUs (AMD EPYC).", "Our DFT code, r²SCAN DFPT Γ-point phonons, permittivity and Born charges with their ground state (14 atoms, 36 k-points, further k-points of its own for the field's response): 1.7 min on 4 vCPUs (Intel Xeon 6975P-C).", "pydefect, finite-size charge corrections, 14 runs: 2 to 3 s each on 4 vCPUs (AMD EPYC), summing to 34 s.", "Its runs, timed or not, include those on the perfect crystal, and the semilocal search for the defect's structures."]}}